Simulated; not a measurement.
{"formula": "LaNiIrSnP", "space_group": "P4/nmm", "property": "electric field gradients and quadrupole couplings", "method": {"name": "r²SCAN", "program": "our DFT code", "known_error": "These runs use's own PAW data, which differ from the ground state's."}, "notes": ["The gradients are for atoms at rest. Vzz is the tensor's principal value of largest size. A coupling is the size of eQVzz/h, for the isotope's tabulated quadrupole moment Q (Stone, IAEA, INDC(NDS)-0833, 2021).", "Spin–orbit coupling is left out, which can move the gradients at and beside Ir and Sn. In our tests it moved some heavy elements' by next to nothing, and Bi's in Bi₂Se₃ by over half."], "caution": "Some of these results are doubtful; see the notes after them.", "structure": {"origin_choice": 2, "cell": {"a": 4.344, "c": 9.898}, "sites": [["La", "2c", 0.25, 0.25, 0.2735], ["Ni", "2c", 0.25, 0.25, 0.5838], ["Ir", "2a", 0.75, 0.25, 0], ["Sn", "2c", 0.25, 0.25, 0.8503], ["P", "2b", 0.75, 0.25, 0.5]], "relaxed_in": "r²SCAN", "starting_structure": "a calculated one from the Open Quantum Materials Database"}, "values": {"sites": {"La": {"Vzz_1e21_V_per_m2": -8.72, "asymmetry": 0.0, "isotope": "139La", "quadrupole_coupling_size_MHz": 43.4, "highest_NQR_line_MHz": 9.31}, "Ni": {"Vzz_1e21_V_per_m2": -2.41, "asymmetry": 0.0, "isotope": "61Ni", "quadrupole_coupling_size_MHz": 9.43, "highest_NQR_line_MHz": 4.71}, "Ir": {"Vzz_1e21_V_per_m2": 0.6, "asymmetry": 0.0, "Vzz_axis": "along c", "isotope": "191Ir", "quadrupole_coupling_size_MHz": 11.8, "highest_NQR_line_MHz": 5.9}, "Sn": {"Vzz_1e21_V_per_m2": -2.31, "asymmetry": 0.0}, "P": {"Vzz_1e21_V_per_m2": -3.57, "asymmetry": 0.0}}}, "ground_state": {"method": "r²SCAN", "program": "our DFT code", "energy_above_hull_meV_per_atom": 80, "magnetic_order": "none"}, "notes_on_the_results": {"notes": ["At Ir, a coarser mesh of k-points changes the gradient by 22%.", "By Löwdin's projections in our DFT code, Ir's d orbitals hold 8.14 electrons, and dxy + dx²−y² − (dxz + dyz)/2 − dz² is −0.11, with z along the axis of Vzz. These counts move charge from anions to cations, so they compare only between sites with like neighbours, and to about 0.03 electron. A positive imbalance makes Vzz more positive, but uneven p orbitals, which aren't counted, often outweigh it.", "The gradient at Ir is less sure than the known error says.", "The gradient at Ni is less sure than the known error says. In our repeats of gradients over 0.3 × 10²¹ V/m² that passed our other checks, our DFT code's and VASP's sizes differed by over a quarter at 17 of 48 sites of Ni, against 4% of the sites of most other elements.", "At La, Ni, Sn and P, a coarser mesh of k-points may change the gradient by up to a quarter, or by 0.04 × 10²¹ V/m² where it is small."]}, "run_times": {"this_property": ["Our DFT code, r²SCAN single point with electric field gradients (10 atoms, 2,250 k-points): 2.4 min on 4 vCPUs (Intel Xeon).", "Our DFT code, r²SCAN single point with electric field gradients on a coarser k-mesh as a check (10 atoms, 968 k-points): 57 s on 4 vCPUs (Intel Xeon).", "Our DFT code, r²SCAN single point (10 atoms, 486 k-points): 32 s on 4 vCPUs (Intel Xeon).", "Together these used 16 vCPU-minutes."]}}